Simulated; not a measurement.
{"title": "The residual resistivity of RhSi (MnP type) with a long-range order of 0.50", "composition, at.%": {"Si": 50.0, "Rh": 50.0}, "the perfect crystal": "RhSi (MnP type), Pnma (62)", "series": ["The residual resistivity of RhSi (MnP type) as it loses its order", "The residual resistivity of silicides with a long-range order of about 0.5"], "method": "The Kubo–Greenwood formula, summed by our own script on the levels and velocities of plane-wave PAW DFT in VASP 6.6.1, in r²SCAN, PBEsol and LDA, all on structures that PBEsol relaxed at 400 eV on 2×2×2 k-points. Each method has one self-consistent run on each cell, on 8 other inequivalent k-points, at 400 eV, with a Gaussian smearing of 0.1 eV and the PBE PAW datasets Si and Rh. The runs have no spin, and no moments were tried. A periodic cell conducts perfectly by itself, so each one's conductivity, as a mean over directions, was summed with an added scattering rate η of 0.1 to 0.5 eV (a Lorentzian's half width), and fitted to 1/(ρ + aη) + cη. The result is the cells' mean ρ, and the extrapolation is our own. The atoms are at rest, so it leaves out phonons, as well as grain boundaries, surfaces, spin–orbit coupling and localisation beyond the cell.", "structures found by": "Three supercells of different shapes each had 100 Si and 100 Rh sites. In each, 25 random atoms of each element swapped places. The long-range order is 1 less the shares of each element's sites that hold the other, so that 0 is random. Each cell was shaken and relaxed on the learned potential PET-MAD, and PBEsol then relaxed its atoms and its cell. The disorder is frozen in, and wasn't annealed. We didn't calculate whether the crystal would hold so much, or would hold it in this form, so a real film may instead have other defects, clusters or a second phase.", "our tests": "We compared about 680 of our results with about 3 defects for each 100 sites, in PBEsol, with the dilute limit by another method and program, which they needn't match exactly. In hosts with ample carriers, about 530 defects with no spin gave a median of 0.99 times that limit, with four fifths between 0.78 and 1.22 times, and all between 0.3 and 2.5. Another 70 weak scatterers, whose limit is under 5 µΩ·cm, gave 0.8 to 2.3 times, and 34 that were run with spin 0.2 to 1.9. In semimetals and other hosts with few carriers, 46 gave 0.1 to 3.3 times. That leaves out the cases that we call unresolved and ten whose guests lay in another place, and no larger amount was compared. The functionals share these errors, so their spread is no bound on them.", "lab check": "This method narrowly passed its lab check on crystals. r²SCAN (or PBEsol, for three with moments) was off by a factor of 1.32 on average, where our limit for passing is 1.35, against the measured residual resistivities of 21 crystals with 2 to 26% of vacancies or solutes. It gave 0.6 to 1.3 times the measured value, but 3.5 times for one nitride whose perfect crystal is unstable. It put in the right order all ten pairs that differ only in amount, and whose measured values differ by over 20%. None had interstitials or exchanged atoms, and none was of NiAl, TiN, Ru, Mo, Rh or Ir.", "doubts": ["Some of these results are doubtful; see the notes after them."], "results": {"r²SCAN": {"the residual resistivity, in µΩ·cm": 257, "the same from each cell alone, µΩ·cm": [261, 269, 242], "the same from η of 0.2 to 0.6 eV, µΩ·cm": 257, "states at the Fermi level, per eV and atom": 0.35, "the perfect crystal's states there": 0.26, "energy over the perfect crystal, eV per atom": 0.286}, "PBEsol": {"the residual resistivity, in µΩ·cm": 250, "the same from each cell alone, µΩ·cm": [253, 262, 236], "the same from η of 0.2 to 0.6 eV, µΩ·cm": 250, "states at the Fermi level, per eV and atom": 0.38, "the perfect crystal's states there": 0.28, "energy over the perfect crystal, eV per atom": 0.278}, "LDA": {"the residual resistivity, in µΩ·cm": 248, "the same from each cell alone, µΩ·cm": [252, 259, 234], "the same from η of 0.2 to 0.6 eV, µΩ·cm": 248, "states at the Fermi level, per eV and atom": 0.38, "the perfect crystal's states there": 0.29, "energy over the perfect crystal, eV per atom": 0.284}}, "the methods' range, as % of their mean": 4, "each element's rough share of the states at the Fermi level within the atoms' spheres, in r²SCAN, %": {"Si": 13, "Rh": 87}, "the relaxed cells, in PBEsol": {"density, g/cm³": 7.79, "the perfect crystal's density, g/cm³": 8.05, "swelling over the perfect crystal with as many sites, % by volume (unsure by 0.5 points or more)": 3.4, "the largest principal strain of any cell against the perfect crystal, at equal volumes, % (unsure by up to 2 points)": 13.1, "rms move of the atoms from their sites, Å": 1.2, "shortest and typical distance from an atom of the first element to the nearest of the second, Å": {"Rh–Rh": [2.56, 2.77], "Rh–Si": [2.23, 2.34], "Si–Si": [2.26, 2.57]}}, "the first cell": {"vectors, Å": [[-6.146, 11.728, 0.58], [-11.966, -6.024, -6.56], [-6.124, -2.323, 12.683]], "atoms, Å": [["Si", -9.61, -0.58, 0.0], ["Si", -15.89, -3.27, 6.89], ["Si", -10.42, -2.51, -2.87], ["Si", -13.14, -3.04, 9.01], ["Si", -15.79, 0.6, 6.95], ["Si", -10.32, 0.78, -2.18], ["Si", -13.09, -0.33, 9.05], ["Si", -8.94, 2.9, -1.87], ["Si", -17.43, -1.3, 7.31], ["Si", -17.17, 1.76, 3.45], ["Si", -13.29, 1.86, 3.35], ["Si", -15.51, 0.5, 1.28], ["Si", -15.08, 3.5, 5.94], ["Si", -16.91, 2.64, 8.5], ["Si", -13.2, 3.06, 7.81], ["Si", -16.22, 3.59, 0.27], ["Si", -16.98, 4.23, 4.18], ["Si", -13.83, 4.65, 2.74], ["Si", -13.01, 4.79, 5.66], ["Si", -7.53, 5.45, -1.52], ["Si", -16.24, 6.11, 7.11], ["Si", -10.51, 7.43, -1.47], ["Si", -13.16, 5.37, 9.19], ["Si", -10.08, -4.28, -0.34], ["Si", -10.49, -4.58, 2.89], ["Si", -10.87, -3.74, 9.99], ["Si", -13.28, 8.27, 8.77], ["Si", -7.63, -2.86, 5.62], ["Si", -10.64, -0.8, 3.49], ["Si", -8.21, -1.48, 2.67], ["Si", -13.09, -2.62, 0.83], ["Si", -1.95, -0.33, -0.68], ["Si", -10.08, -0.62, 6.62], ["Si", -6.24, 0.31, 7.67], ["Si", -18.46, -5.26, 5.06], ["Si", -8.34, 2.01, 4.63], ["Si", -9.7, 2.28, 1.54], ["Si", -14.05, -2.55, -5.58], ["Si", -10.25, 2.85, 7.83], ["Si", -10.38, 1.27, 10.62], ["Si", -7.84, 2.72, 9.21], ["Si", -9.14, -0.38, 9.12], ["Si", -7.41, 3.59, 6.87], ["Si", -10.14, 5.41, 0.62], ["Si", -11.45, 3.91, 4.14], ["Si", -7.18, 4.48, 2.26], ["Si", -8.77, 5.64, 4.7], ["Si", -19.74, -1.47, 5.57], ["Si", -10.03, 6.43, 6.92], ["Si", -9.85, 4.05, 10.42], ["Si", -19.03, 0.06, 2.77], ["Si", -6.58, 6.57, 5.34], ["Si", -10.18, 7.8, 1.35], ["Si", -12.85, 6.71, 4.3], ["Si", -7.27, 8.19, 3.24], ["Si", -10.4, 7.19, 3.78], ["Si", -19.5, 1.07, 5.97], ["Si", -13.82, 6.83, 11.25], ["Si", -21.82, 2.5, 3.51], ["Si", -19.69, 3.5, 0.42], ["Si", -4.56, -0.87, 1.07], ["Si", -5.79, -2.36, 3.21], ["Si", -18.36, 4.64, -2.57], ["Si", -9.84, 10.05, 5.31], ["Si", -8.01, -2.44, -0.2], ["Si", -19.34, 4.05, 6.01], ["Si", -3.91, -0.21, 6.96], ["Si", -16.89, -7.09, 3.88], ["Si", -19.01, 5.71, 3.19], ["Si", -13.63, -4.95, -0.7], ["Si", -4.86, 1.29, -0.53], ["Si", -6.46, 0.17, 3.75], ["Si", -13.12, -1.63, -2.92], ["Si", -2.57, -0.08, 2.93], ["Si", -6.9, 0.15, 1.39], ["Si", -13.87, -4.66, 5.92], ["Si", -4.67, 3.24, 4.78], ["Si", -16.54, -4.69, 3.35], ["Si", -11.54, -3.0, 5.45], ["Si", -3.63, 5.53, 0.7], ["Si", -3.71, 1.68, 1.62], ["Si", -6.38, 2.7, 0.78], ["Si", -14.02, -1.58, 6.02], ["Si", -17.19, -2.13, 3.55], ["Si", -13.1, -0.58, 2.26], ["Si", -15.1, -0.8, 3.98], ["Si", -17.25, -1.22, 0.84], ["Si", -14.02, -0.32, -0.74], ["Si", -10.76, 7.15, 12.45], ["Si", -13.27, 2.18, -3.82], ["Si", -15.45, 0.68, -3.36], ["Si", -5.64, 7.42, 1.02], ["Si", -13.14, 3.19, -0.71], ["Si", -16.92, 5.07, -4.65], ["Si", -12.89, 6.15, -2.57], ["Si", -14.97, 4.01, -3.19], ["Si", -13.78, 6.41, 0.7], ["Si", -15.85, -6.34, 6.5], ["Si", -16.54, 6.51, -2.28], ["Si", -12.62, -4.91, -4.51], ["Rh", -14.83, -4.89, 8.13], ["Rh", -8.81, -0.99, -2.16], ["Rh", -11.67, -2.74, -5.11], ["Rh", -6.16, -0.83, -0.71], ["Rh", -8.24, 1.26, -0.21], ["Rh", -15.05, -1.43, 8.18], ["Rh", -6.46, 3.07, -1.51], ["Rh", -15.18, 1.34, 4.83], ["Rh", -15.16, 2.27, -1.56], ["Rh", -17.72, 1.09, 1.02], ["Rh", -12.49, 2.44, 5.73], ["Rh", -8.42, 3.97, 0.29], ["Rh", -10.94, 2.67, -3.64], ["Rh", -11.85, 3.04, 9.77], ["Rh", -14.51, 1.5, 8.79], ["Rh", -9.8, 5.26, -1.97], ["Rh", -19.22, 2.02, 8.04], ["Rh", -5.94, 5.22, 0.31], ["Rh", -15.37, 2.76, 2.33], ["Rh", -15.1, 5.69, 4.66], ["Rh", -17.92, 3.84, 2.05], ["Rh", -15.2, 4.22, 8.27], ["Rh", -8.33, 7.09, -0.02], ["Rh", -18.12, 4.61, 7.93], ["Rh", -11.97, 5.4, 11.3], ["Rh", -13.85, 6.52, 7.15], ["Rh", -13.85, 7.98, 2.64], ["Rh", -15.7, 5.61, 1.79], ["Rh", -9.48, -2.98, 4.18], ["Rh", -11.9, -4.52, 1.08], ["Rh", -11.57, 7.89, 5.83], ["Rh", -9.69, 9.61, -0.11], ["Rh", -9.66, -3.24, 6.97], ["Rh", -15.52, 6.47, 9.6], ["Rh", -8.69, -2.72, 9.78], ["Rh", -12.09, -4.38, 7.3], ["Rh", -18.08, -7.53, 5.93], ["Rh", -11.11, 0.33, 1.37], ["Rh", -10.0, -2.37, 1.35], ["Rh", -8.64, -0.36, 4.77], ["Rh", -5.83, -1.15, 5.48], ["Rh", -11.23, -1.46, 9.94], ["Rh", -7.84, -1.31, 7.45], ["Rh", -8.73, -0.42, 11.49], ["Rh", -12.11, -1.62, 7.26], ["Rh", -8.51, 1.37, 7.23], ["Rh", -10.82, 2.63, -0.55], ["Rh", -10.43, 1.67, 3.69], ["Rh", -9.58, 3.69, 5.72], ["Rh", -13.5, 1.36, 0.77], ["Rh", -6.24, 1.67, 5.65], ["Rh", -8.47, 2.33, 11.47], ["Rh", -11.11, 0.77, 8.3], ["Rh", -17.83, -2.95, 5.63], ["Rh", -9.56, 4.44, 2.84], ["Rh", -12.04, 3.33, 1.94], ["Rh", -6.97, 4.15, 4.59], ["Rh", -8.86, 4.83, 8.37], ["Rh", -21.15, 0.2, 4.33], ["Rh", -11.57, 4.72, 7.5], ["Rh", -17.69, -0.19, 4.9], ["Rh", -8.72, 7.91, 5.39], ["Rh", -11.79, 6.12, 2.18], ["Rh", -18.05, 2.84, -1.09], ["Rh", -8.52, 7.64, 8.23], ["Rh", -19.41, 2.44, 4.12], ["Rh", -21.63, 3.22, 5.94], ["Rh", -11.31, 7.05, 8.88], ["Rh", -17.35, 2.56, 5.98], ["Rh", -9.44, 9.34, 2.99], ["Rh", -17.73, 5.54, -0.45], ["Rh", -20.66, 4.26, 2.37], ["Rh", -14.72, -6.01, 4.24], ["Rh", -5.25, -1.8, 8.27], ["Rh", -17.98, 6.11, 5.34], ["Rh", -3.73, 0.78, 4.82], ["Rh", -12.3, -3.82, -2.48], ["Rh", -12.21, -2.69, 3.23], ["Rh", -14.63, -4.6, 1.58], ["Rh", -15.1, -3.16, 4.57], ["Rh", -17.65, -3.46, 1.66], ["Rh", -14.43, -2.61, -1.1], ["Rh", -5.67, 2.16, 2.9], ["Rh", -13.38, -0.07, -4.62], ["Rh", -15.5, -1.76, -3.8], ["Rh", -11.7, -1.46, -0.85], ["Rh", -16.36, -0.48, -1.2], ["Rh", -15.19, -1.83, 1.9], ["Rh", -12.72, -0.17, 4.55], ["Rh", -5.88, 6.21, 3.07], ["Rh", -15.05, 1.99, -5.56], ["Rh", -12.61, 1.02, -1.97], ["Rh", -16.96, 2.83, -3.71], ["Rh", -14.92, 5.1, -1.05], ["Rh", -6.81, 9.56, 0.8], ["Rh", -12.16, 5.27, -0.53], ["Rh", -12.34, 8.5, -2.53], ["Rh", -14.9, 6.26, -3.95], ["Rh", -8.53, -3.9, -2.03], ["Rh", -12.18, 8.04, 0.17]]}, "notes_on_the_results": {"doubts": ["In the relaxation up to 84% of a cell's atoms on sites moved by over 0.6 Å, so the lattice has partly rebuilt itself, and the name says only how it began.", "A cell changed its shape by 13%, which a film's surroundings might not allow.", "A relaxation stopped early, with forces of up to 0.13 eV/Å and pressures of up to 0.2 GPa."]}, "run_times": ["relaxations with the learned potential PET-MAD, and not DFT, 4 runs (200 atoms): 24 to 293 s each on 4 vCPUs (Intel Xeon).", "PBEsol relaxation, in VASP, 12 runs (200 atoms): 437 to 4,354 s each on 32 vCPUs (AMD EPYC, Intel Xeon).", "r²SCAN single point with optical matrix elements, in VASP, 6 runs (200 atoms): 1,598 to 3,617 s each on 32 vCPUs (AMD EPYC, Intel Xeon).", "PBEsol single point with optical matrix elements, in VASP, 6 runs (200 atoms): 848 to 3,498 s each on 32 vCPUs (AMD EPYC, Intel Xeon).", "LDA single point with optical matrix elements, in VASP, 6 runs (200 atoms): 1,393 to 2,359 s each on 32 vCPUs (AMD EPYC, Intel Xeon)."]}